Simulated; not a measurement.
{"material": "amorphous SiO₂/largely crystalline HfO₂ with an oxide layer of 75% Pa and 25% In", "family": "dipole layers between amorphous silica and largely crystalline hafnia", "design": {"dopant": "In", "codopant": "Pa", "share": 75}, "added_cations_1e14_per_cm2": {"In": 1.81, "Pa": 5.44}, "method": "Learned potentials made this structure. NEP89 quenched the two films, and PET-MAD relaxed them, and then, with every mass set to 25 u, melted the middle of the stack at 5000 K, held it at 3200 K for 4.5 ps, cooled it to 1400 K in 9 ps and then to 100 K, and relaxed it. r²SCAN at 500 eV (PAW, Γ point, dipole correction) then relaxed it for up to 12 steps, towards 0.12 eV/Å. Atoms tagged 0 stayed where the potentials put them, and those tagged 2 moved as one body. The undoped stacks' and crystalline oxides' values were calculated beforehand in the DFT code, with the same PAW files. A threshold shift is the vacuum step of a blank, which is the same stack with a layer of HfO₂, less this stack's.", "check_against_measurements": "This method missed its check: for six elements, differences between mean shifts were 0.32 V off, where 0.25 was allowed and predicting no change gives 0.44. That supports a large change's direction, and not its size. The other quantities are unchecked. No measured shift was compared for In. No measured shift was compared for Pa.", "limits": "There is no silicon channel, gate metal or fixed charge, and the layer was put at the interface by hand. The potentials have no explicit long-range electrostatics. PET-MAD's energies favour large dipoles more than r²SCAN's do, so it probably exaggerates differences between layers. The slab's free faces can set its gap. The melt's height is fixed by an assumed volume for each oxide, which the added thickness mostly repeats.", "note": "This is one small glass. Its step scatters from glass to glass by 0.6 to 1.2 V, depending on the layer, so only the mean of many is a prediction. A state's shares are as the DFT code divides it among the atoms, and another division would give other shares.", "zero_of_the_shifts": "The blank only adds HfO₂ to HfO₂, which should shift nothing, yet its vacuum step lies 0.26 ± 0.05 V from that of the stack with no layer, for an unknown cause. So the zero of these shifts is unsure by about that much, and those from the blank were mostly more negative than the measured ones. This layer's mean shift is negative from the blank and positive from the stack with no layer, so the calculation doesn't show which way it moves a threshold.", "threshold_shift_of_all_cells_V": {"mean": -0.176, "standard_error": 0.06, "cells": 127, "mean_from_the_stack_with_no_layer": 0.085}, "r2SCAN": {"vacuum_step_hafnia_less_silica_eV": 0.076, "slab_gap_eV": 2.141, "highest_filled_state_shares": {"O": 0.96, "Si": 0.0, "Hf": 0.04, "Pa": 0.0, "In": 0.0}, "lowest_empty_state_shares": {"O": 0.27, "Si": 0.02, "Hf": 0.0, "Pa": 0.52, "In": 0.18}, "threshold_shift_V": -1.365, "largest_force_left_eV_per_angstrom": 0.092, "dopants": {"In": {"effective_coordination_number": 3.93, "oxygen_bond_angstrom": 2.072, "share_of_its_oxygens_on_Si": 0.56, "share_of_its_oxygens_on_Hf": 0.56}, "Pa": {"effective_coordination_number": 5.72, "oxygen_bond_angstrom": 2.205, "share_of_its_oxygens_on_Si": 0.38, "share_of_its_oxygens_on_Hf": 0.59}}, "Si_O_Si_bridges": 41, "oxygens_on_one_Si": 14, "O_O_bonds": 0}, "structure_from_the_learned_potentials": {"cell_angstrom": [10.5, 10.5, 29.0], "elements": "O O O Si O Si Si Si Si O O O Si O O Si O O Si O Si O O Si O Si O Si O Si O O O O O Si O O Si O Si O O O O O O Si O O O O O O O Si O Si Si Si Si O Si O O O O O Si O O O O Hf O Hf Hf O O O O O O O O O Hf Hf O O O Hf O Hf O O O O Hf O Hf O O O Hf O Hf Hf O O O O Hf Hf Hf O Hf Hf O Hf O O O Hf Hf Hf O O O Hf O Hf O O O O O O O O Hf O O O O O Pa Pa O O Pa Pa Pa O O Pa O O O O In O In O O O O O O O", "tags": "10100111100101111100001100001000111111010101001000010001111010110101010022122122122221112121112222212211211121221221111211112212122111212111122211111111111111111111111111", "positions_angstrom": [[2.362, 5.332, 10.293], [8.64, 5.703, 7.333], [2.455, 9.847, 8.792], [5.654, 4.928, 6.523], [6.681, 10.021, 8.633], [5.931, 0.932, 8.919], [2.127, 5.975, 13.923], [1.592, 6.594, 11.018], [1.513, 4.745, 9.028], [6.353, 4.644, 7.97], [8.553, 8.902, 7.215], [4.471, 4.07, 15.92], [1.719, 0.686, 8.314], [9.328, 1.992, 10.544], [5.794, 6.219, 10.976], [0.359, 2.37, 10.541], [7.959, 10.398, 11.794], [4.971, 0.509, 12.435], [2.967, 1.622, 5.745], [2.766, 3.223, 5.434], [8.082, 9.222, 8.712], [2.188, 3.916, 7.803], [7.507, 8.031, 9.793], [1.272, 0.061, 12.241], [8.873, 7.211, 5.186], [7.969, 4.474, 8.18], [9.904, 9.843, 5.174], [2.728, 4.519, 6.388], [8.387, 6.256, 11.995], [0.227, 0.651, 5.715], [0.451, 7.987, 6.556], [4.494, 1.259, 5.252], [6.06, 4.211, 13.437], [9.07, 10.18, 9.521], [8.452, 4.723, 9.739], [3.073, 8.405, 9.091], [1.329, 1.516, 9.589], [1.929, 8.806, 17.037], [8.563, 2.838, 5.792], [4.57, 0.903, 9.798], [8.208, 5.837, 5.762], [7.03, 1.613, 9.898], [2.876, 1.287, 7.339], [2.67, 0.058, 11.429], [8.455, 3.114, 7.406], [5.592, 3.574, 5.658], [3.786, 9.186, 15.418], [9.53, 8.482, 6.002], [0.432, 0.506, 7.331], [6.58, 5.996, 5.715], [1.726, 0.815, 5.053], [2.163, 7.894, 10.312], [4.114, 5.325, 6.649], [0.811, 6.047, 8.342], [7.326, 1.817, 5.377], [3.078, 7.958, 16.198], [5.961, 8.45, 11.966], [3.945, 1.051, 11.306], [5.908, 7.748, 10.476], [1.43, 6.865, 7.09], [8.302, 0.799, 10.5], [1.761, 5.754, 5.939], [9.307, 5.221, 11.078], [0.45, 3.794, 9.768], [8.563, 4.352, 5.106], [1.768, 6.825, 12.591], [5.712, 1.647, 7.49], [4.663, 8.25, 9.518], [5.797, 2.002, 5.92], [3.93, 7.078, 17.281], [2.737, 7.598, 7.72], [9.898, 2.016, 5.411], [8.291, 3.189, 22.134], [9.765, 10.188, 23.518], [7.409, 4.694, 17.904], [9.767, 3.188, 23.518], [1.928, 8.438, 22.415], [4.331, 8.91, 19.484], [0.561, 4.936, 23.886], [3.041, 6.688, 22.131], [9.835, 3.392, 19.622], [5.762, 6.69, 21.937], [8.62, 1.439, 23.947], [3.368, 4.938, 23.945], [8.289, 6.691, 22.134], [7.481, 10.006, 15.607], [3.299, 3.033, 19.858], [0.402, 8.197, 18.412], [0.56, 8.439, 23.889], [4.329, 1.362, 15.32], [5.76, 10.188, 21.937], [2.722, 10.263, 19.563], [3.086, 0.774, 17.701], [0.602, 4.974, 19.089], [0.514, 3.187, 21.93], [5.809, 1.438, 23.894], [3.043, 3.188, 22.13], [8.62, 8.44, 23.947], [4.514, 3.187, 23.521], [1.598, 10.324, 13.801], [7.178, 1.439, 22.422], [3.367, 1.439, 23.944], [7.462, 4.89, 20.356], [3.441, 5.139, 13.523], [7.179, 4.939, 22.42], [6.03, 0.291, 17.903], [3.513, 6.987, 19.392], [5.956, 10.266, 19.793], [0.511, 10.187, 21.931], [6.682, 2.596, 16.476], [0.512, 6.689, 21.932], [8.621, 4.941, 23.946], [7.484, 6.68, 19.436], [7.176, 8.44, 22.424], [1.93, 4.936, 22.415], [9.23, 3.564, 14.981], [0.33, 1.752, 18.538], [8.005, 8.064, 15.915], [1.972, 8.416, 20.164], [4.512, 10.188, 23.521], [1.674, 6.624, 18.453], [1.85, 1.509, 20.263], [2.57, 4.993, 20.235], [5.01, 1.79, 17.23], [1.929, 1.439, 22.414], [9.765, 6.689, 23.518], [7.099, 8.514, 20.203], [5.809, 4.938, 23.891], [2.086, 2.578, 14.364], [4.512, 6.687, 23.521], [5.764, 3.187, 21.936], [0.183, 3.024, 13.688], [7.038, 7.344, 17.501], [0.594, 10.224, 18.842], [3.367, 8.438, 23.943], [2.329, 6.953, 15.174], [0.56, 1.439, 23.886], [4.754, 3.323, 18.53], [7.156, 1.466, 20.229], [8.865, 1.834, 17.952], [7.896, 3.158, 19.355], [3.04, 10.188, 22.131], [8.289, 10.189, 22.134], [5.808, 8.438, 23.896], [0.598, 1.369, 16.576], [9.776, 1.275, 14.185], [4.173, 3.149, 13.902], [6.457, 10.124, 13.563], [0.838, 1.745, 12.016], [3.684, 2.556, 11.836], [5.706, 5.454, 16.931], [8.397, 1.677, 15.713], [6.389, 6.208, 13.15], [10.468, 6.394, 10.785], [0.175, 9.526, 11.731], [2.279, 0.383, 15.7], [9.791, 8.032, 16.676], [1.766, 3.275, 18.547], [4.302, 1.063, 20.008], [0.033, 4.731, 17.316], [9.793, 5.453, 15.671], [7.998, 6.172, 15.114], [8.985, 8.402, 11.873], [9.897, 4.045, 12.045], [0.834, 5.046, 14.273], [6.975, 1.512, 13.974], [5.581, 6.776, 14.992], [5.322, 6.114, 19.111], [9.565, 6.779, 19.198], [7.923, 8.354, 13.719]]}, "structure_after_r2SCAN": {"cell_angstrom": [10.5, 10.5, 29.0], "elements": "O O O Si O Si Si Si Si O O O Si O O Si O O Si O Si O O Si O Si O Si O Si O O O O O Si O O Si O Si O O O O O O Si O O O O O O O Si O Si Si Si Si O Si O O O O O Si O O O O Hf O Hf Hf O O O O O O O O O Hf Hf O O O Hf O Hf O O O O Hf O Hf O O O Hf O Hf Hf O O O O Hf Hf Hf O Hf Hf O Hf O O O Hf Hf Hf O O O Hf O Hf O O O O O O O O Hf O O O O O Pa Pa O O Pa Pa Pa O O Pa O O O O In O In O O O O O O O", "tags": "10100111100101111100001100001000111111010101001000010001111010110101010022122122122221112121112222212211211121221221111211112212122111212111122211111111111111111111111111", "positions_angstrom": [[2.41, 5.315, 10.26], [8.64, 5.703, 7.333], [2.429, 9.842, 8.788], [5.654, 4.928, 6.523], [6.681, 10.021, 8.633], [5.957, 0.941, 8.904], [2.456, 5.966, 13.854], [1.66, 6.575, 11.003], [1.522, 4.746, 9.021], [6.353, 4.644, 7.97], [8.553, 8.902, 7.215], [4.745, 4.042, 15.682], [1.719, 0.686, 8.314], [9.336, 1.999, 10.612], [5.832, 6.267, 10.871], [0.361, 2.396, 10.558], [7.884, 10.428, 11.781], [5.015, 0.695, 12.405], [2.967, 1.622, 5.745], [2.766, 3.223, 5.434], [8.082, 9.222, 8.712], [2.188, 3.916, 7.803], [7.516, 8.044, 9.772], [1.354, 0.081, 12.219], [8.873, 7.211, 5.186], [7.969, 4.474, 8.18], [9.904, 9.843, 5.174], [2.728, 4.519, 6.388], [8.448, 6.284, 11.922], [0.227, 0.651, 5.715], [0.451, 7.987, 6.556], [4.494, 1.259, 5.252], [6.357, 4.319, 13.161], [9.06, 10.193, 9.53], [8.498, 4.71, 9.733], [3.081, 8.417, 9.072], [1.292, 1.52, 9.577], [2.468, 9.155, 16.591], [8.563, 2.838, 5.792], [4.588, 0.878, 9.744], [8.208, 5.837, 5.762], [7.053, 1.656, 9.853], [2.876, 1.287, 7.339], [2.736, 0.122, 11.379], [8.455, 3.114, 7.406], [5.592, 3.574, 5.658], [4.387, 9.252, 14.928], [9.53, 8.482, 6.002], [0.432, 0.506, 7.331], [6.58, 5.996, 5.715], [1.726, 0.815, 5.053], [2.231, 7.892, 10.324], [4.114, 5.325, 6.649], [0.811, 6.047, 8.342], [7.326, 1.817, 5.377], [3.584, 8.164, 15.839], [5.88, 8.492, 11.903], [3.982, 1.152, 11.227], [5.892, 7.811, 10.412], [1.43, 6.865, 7.09], [8.289, 0.828, 10.514], [1.761, 5.754, 5.939], [9.394, 5.213, 11.066], [0.449, 3.799, 9.745], [8.563, 4.352, 5.106], [1.894, 6.772, 12.568], [5.712, 1.647, 7.49], [4.683, 8.292, 9.42], [5.797, 2.002, 5.92], [4.414, 7.409, 17.034], [2.737, 7.598, 7.72], [9.898, 2.016, 5.411], [8.866, 3.782, 21.831], [10.34, 10.781, 23.216], [7.919, 5.041, 17.619], [10.342, 3.781, 23.216], [2.503, 9.031, 22.113], [4.875, 9.489, 19.166], [1.136, 5.529, 23.583], [3.616, 7.281, 21.828], [10.414, 3.887, 19.347], [6.337, 7.283, 21.634], [9.195, 2.032, 23.644], [3.944, 5.531, 23.642], [8.864, 7.284, 21.832], [7.582, 10.123, 15.455], [3.799, 3.654, 19.61], [0.893, 8.731, 18.086], [1.135, 9.032, 23.586], [4.692, 1.43, 15.166], [6.336, 10.781, 21.635], [3.231, 10.813, 19.329], [3.467, 1.196, 17.43], [1.103, 5.572, 18.894], [1.089, 3.78, 21.628], [6.384, 2.031, 23.591], [3.618, 3.781, 21.828], [9.195, 9.033, 23.645], [5.09, 3.78, 23.218], [1.747, 10.332, 13.763], [7.753, 2.032, 22.12], [3.943, 2.032, 23.641], [8.061, 5.455, 20.061], [3.806, 5.22, 13.362], [7.755, 5.532, 22.118], [6.654, 0.9, 17.557], [4.033, 7.545, 19.131], [6.525, 10.831, 19.47], [1.087, 10.78, 21.629], [6.978, 3.115, 16.236], [1.087, 7.282, 21.629], [9.196, 5.534, 23.643], [7.974, 7.252, 19.177], [7.751, 9.033, 22.121], [2.505, 5.53, 22.113], [9.43, 3.637, 14.878], [0.887, 2.335, 18.201], [8.467, 8.317, 15.666], [2.525, 8.978, 19.886], [5.087, 10.781, 23.219], [2.169, 7.186, 18.221], [2.43, 2.085, 19.982], [3.086, 5.593, 19.968], [5.294, 2.246, 17.061], [2.504, 2.032, 22.112], [10.34, 7.282, 23.216], [7.661, 9.116, 19.88], [6.384, 5.53, 23.588], [2.512, 2.5, 14.086], [5.088, 7.28, 23.218], [6.339, 3.78, 21.634], [0.453, 3.019, 13.708], [7.518, 7.652, 17.24], [1.181, 10.765, 18.46], [3.942, 9.031, 23.64], [2.75, 7.048, 15.008], [1.135, 2.032, 23.584], [5.228, 3.98, 18.233], [7.706, 1.999, 19.948], [9.379, 2.325, 17.674], [8.485, 3.685, 19.128], [3.615, 10.782, 21.828], [8.864, 10.782, 21.832], [6.383, 9.031, 23.593], [1.16, 2.039, 16.249], [9.971, 1.33, 14.257], [4.581, 3.201, 13.689], [6.291, 10.2, 13.7], [0.908, 1.762, 12.009], [3.804, 2.699, 11.628], [6.077, 5.612, 16.839], [8.479, 1.816, 15.65], [6.468, 6.344, 12.981], [10.546, 6.39, 10.767], [0.229, 9.565, 11.734], [2.603, 0.684, 15.488], [10.193, 8.752, 16.462], [2.323, 3.863, 18.289], [4.889, 1.694, 19.454], [0.554, 5.28, 17.133], [10.012, 5.463, 15.533], [8.435, 6.446, 14.898], [8.973, 8.529, 11.801], [10.056, 4.063, 12.053], [1.246, 4.958, 14.292], [7.057, 1.58, 13.941], [5.85, 6.697, 14.921], [5.827, 6.592, 18.888], [10.08, 7.323, 18.914], [7.853, 8.46, 13.567]]}, "run_times": ["melt and quench of 2 cells with the learned potential PET-MAD, 64 runs (170 atoms): 4,447 to 6,312 s each on 4 vCPUs (AMD EPYC).", "r²SCAN relaxation, 128 runs (170 atoms): 335 to 3,341 s each on 16 vCPUs (AMD EPYC, Intel Xeon).", "HSE06 single point, 4 runs (170 atoms): 583 to 734 s each on 16 vCPUs (AMD EPYC)."]}